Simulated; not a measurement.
{"formula": "CrAl3", "space_group": "I4/mmm", "property": "relaxed structure and formation energy", "method": {"name": "r²SCAN", "program": "dft", "known_error": "On magnetic metals in our tests, it missed measured formation enthalpies by 0.08 eV per atom and volumes by 2% on average. Its competing phases and elements may have used any of our builds. Put on one zero, their energies agreed within 0.13 meV per atom in nine of ten, but about one magnetic run in fifty ended in another state."}, "notes": ["A learned potential took the relaxation's first steps, and DFT finished it. No distortion of lower symmetry was looked for, except any that an order of spins or orbitals brings, so the crystal may be unstable against one.", "In our tests the cohesive energies of 22 transition metals missed by 0.4 eV per atom on average, and a compound carries its elements' errors in proportion.", "The states at the Fermi level are averaged over about 0.1 eV.", "A label such as Al1 counts that element's sites, in the structure's order.", "The formation energy is relative to antiferromagnetic bcc Cr and fcc Al.", "The relaxed crystal is itself among the listed phases, one from the Materials Project.", "r²SCAN puts the magnetic metals Cr, Fe and Co too low in energy beside many of their compounds, so one that has been made can seem unstable, most of all where that element is among its competing phases. In our tests, the formation energies of CoSb, Co₂P, Zr₂Co, HfCo₂, FeGe, FeSi and Cr₃Si lay about 0.1 to 0.2 eV per atom above measured ones, but those of Pt's alloys with Cr or Fe (CrPt₃, FePt, FePt₃ and Fe₃Pt) lay about as far below.", "r²SCAN can give a metal moments that are too large, or that the real one lacks, and can choose the wrong order."], "values": {"formation_energy_eV_per_atom": -0.201, "energy_above_hull_meV_per_atom": 0, "cohesive_energy_eV_per_atom": 3.77, "band_gap_eV": 0.0, "states_at_fermi_level_per_eV_per_atom": 0.27, "unenhanced_sommerfeld_coefficient_mJ_per_K2_per_mol_of_atoms": 0.64, "density_g_per_cm3": 3.75, "volume_Å3_per_atom": 14.7, "magnetic_order": "antiferromagnetic", "kind_of_order_is_decided_in_this_method": true, "net_moment_μB_per_formula_unit": 0.0, "dimensions_of_bonding": 3, "is_polar": false, "nearest_neighbours_Å": {"Al–Al": 2.7, "Cr–Al": 2.7}, "neighbours": {"Cr": "12 Al (4 at 2.70 and 8 at 2.78 Å) [cuboctahedron]", "Al1": "4 Cr at 2.70 Å and 8 Al at 2.78 Å [cuboctahedron]", "Al2": "8 Al (4 at 2.70 and 4 at 2.78 Å) and 4 Cr at 2.78 Å [cuboctahedron]"}, "shortest_distances_of_other_pairs_Å": {"Cr–Cr": 3.82}, "lowest_mixture_of_other_formulas": [{"formula": "Cr3Al8", "space_group": "C2/m", "share_of_atoms": 0.835, "formation_energy_eV_per_atom": -0.163, "structure_is_by_analogy": true}, {"formula": "Cr7Al45", "space_group": "C2/m", "share_of_atoms": 0.165, "formation_energy_eV_per_atom": -0.088, "structure_is_from": "the Materials Project"}], "energy_above_that_mixture_meV_per_atom": -51}, "measured": ["Measured on CrAl3 (phase not stated): formation enthalpy -12 kcal/mol (298 K)."], "structure": {"cell": {"a": 3.822, "c": 8.05}, "sites": [["Cr", "2a", 0, 0, 0], ["Al", "2b", 0, 0, 0.5], ["Al", "4d", 0, 0.5, 0.25]], "relaxed_in": "r²SCAN", "before_relaxation": {"source": "a calculated one from the Materials Project", "space_group": "I4/mmm", "cell": {"a": 3.799, "c": 8.043}, "sites": [["Cr", "2a", 0, 0, 0], ["Al", "2b", 0, 0, 0.5], ["Al", "4d", 0, 0.5, 0.25]]}}, "notes_on_the_results": {"notes": ["The hull is built from a list of measured and predicted phases of these elements, in the same method. Most of those were relaxed by a learned potential and then loosely by DFT, which in a few left the potential's cell as it was. Where a further search of such a phase's structure and magnetic order ended lower and lowers the hull, that result counts.", "Learned potentials relaxed some other structures of this formula and put them higher, and DFT didn't calculate them. The nearest is in space group C2/m, and is estimated to lie about 65 meV per atom higher.", "Its electrons could fill whole bands, but these overlap the next by at least 1.66 eV."]}, "run_times": {"relaxation_and_ground_state": ["r²SCAN single point, 7 runs: from 3 s (4 atoms, 864 k-points, light settings) to 10 s (8 atoms, 726 k-points, spin-polarised) on 4 vCPUs (AMD EPYC), summing to 38 s.", "r²SCAN single point (8 atoms, 512 k-points, spin-polarised, light settings): 6 s on 16 vCPUs (AMD EPYC).", "r²SCAN relaxation (4 atoms, 800 k-points, spin-polarised, 6 steps): 14 s on 4 vCPUs (AMD EPYC).", "r²SCAN relaxation, 3 runs (spin-polarised): from 6 s (8 atoms, 300 k-points, 5 steps) to 10 s (8 atoms, 375 k-points, 7 steps) on 16 vCPUs (AMD EPYC), summing to 26 s.", "r²SCAN single point with band energies (8 atoms, 726 k-points, bands at 175 k-points, spin-polarised): 7 s on 16 vCPUs (AMD EPYC).", "Together these used 14 vCPU-minutes."]}}